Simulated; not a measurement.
{"formula": "AlAs", "space_group": "F-43m", "property": "a dopant's or impurity's charge states, levels and formation energy", "of": {"defect": "Si on Al's site"}, "series": ["Guests on Al's site in AlAs (F-43m)", "Si on Al's site in different crystals"], "results": {"r²SCAN": {"method": {"name": "r²SCAN supercell at one k-point, searched from several starting structures in PBEsol, corrected for its size, and set against HSE06's band edges, with the energies of the states that are stable or nearly so from a larger supercell of 128 atoms", "program": "VASP 6.6.1 for the supercells and the alignment of the band edges, and our DFT code for the host's permittivities, gap in HSE06 and competing phases, with our own scripts for the search, the relaxations and the size correction", "known_error": "As it's run here, 16 levels of single donors were 0.12 eV from measured ones on average, or 39% of their mean depth. It gave no value for 4 more, which may be the harder ones. The tests of the method as it's run here weren't blind: the calculation, and our rules for which values count, were refined after results on those cases had been seen, though nothing was fitted to them. With earlier builds and no larger supercell, a blind test missed our pass mark on 20 donors, whose depths were 0.15 eV from measured ones on average (75% of the mean depth). Formation energies were checked only for 8 interstitial 3d metals in Si, and were 0.43 eV (16%) from measured ones on average, and mostly too low.", "formation_energies": "They are VASP's, all lowered by 0.01 eV, which is our DFT code's difference from it on single points at a charge of +1, each with its own elements. That is because VASP's PAW files here are lighter."}, "values": {"host_band_gap_in_HSE06_eV": 2.09, "stable_charges": [1, 0], "further_charges_may_be_stable": true, "transition_levels": [{"charges": "+1/0", "above_valence_band_eV": null, "below_conduction_band_eV": null}], "formation_energy_with_fermi_level_at_valence_band_top_eV": {"+1": -0.73, "0": null, "-1": 3.61}, "formation_energy_with_fermi_level_in_mid_gap_eV": 0.32, "growth_for_these_energies": {"favours_the_defect": "most", "chemical_potentials_from_elements_at_0_K_eV": {"Si": -0.16, "Al": -1.16}, "in_equilibrium_with": ["solid SiAs (structure by analogy)"]}, "unpaired_electrons": {"+1": 0, "0": 1}}, "bader_charges": {"method": "Bader's partition of r²SCAN's density in our DFT code, on VASP's structures and spins, in units of e. They are usually much smaller than formal charges.", "by_the_cell's_charge": {"+1": {"guest": 1.16, "atom_that_it_replaces": 2.11, "nearest_neighbours": [{"element": "As", "count": 4, "mean_charge": -1.71, "in_the_perfect_crystal": -2.11}]}}}, "second_code": {"method": "Our DFT code repeated the stable states in r²SCAN as single points on VASP's structures and spins, with its own PAW files and its own energies of the elements. It then searched each for a lower electronic state, with the spin free and the atoms held. The structures, the band edges, any change in a larger supercell and any hydrogen-like estimate are taken from the first calculation, so those aren't checked. For a localised carrier only the closed shell at its structure was repeated, since its energy is taken from that.", "formation_energy_from_the_elements_in_mid_gap": {"VASP_eV": 1.33, "dft_eV": 1.32, "difference_as_percent": -0.7}, "search_by_charge": {"+1": "It found no state more than 0.05 eV lower."}}}, "HSE06": {"method": {"name": "HSE06 supercell at one k-point, with the atoms relaxed from where r²SCAN left them after a search in PBEsol, and corrected for its size, with r²SCAN's changes of energy in a larger supercell of 128 atoms", "program": "Our DFT code, after the semilocal runs in VASP 6.6.1, with our own scripts for the search, the relaxations and the size correction", "known_error": "As it's run here, 19 levels of single donors were 0.10 eV from measured ones on average, or 32% of their mean depth. It gave no value for 1 more, which may be the harder ones. The tests of the method as it's run here weren't blind: the calculation, and our rules for which values count, were refined after results on those cases had been seen, though nothing was fitted to them. With an earlier build of VASP, no larger supercell and the atoms held, a blind test missed our pass mark on 20 donors, whose depths were 0.13 eV from measured ones on average (59% of the mean depth)."}, "values": {"host_band_gap_eV": 2.09, "stable_charges": [1, 0], "further_charges_may_be_stable": true, "transition_levels": [{"charges": "+1/0", "rests_on": "a hydrogen-like model with r²SCAN's band mass", "above_valence_band_eV": 2.05, "below_conduction_band_eV": 0.04, "kind": "shallow donor"}]}}, "DD-RSH-CAM": {"method": {"name": "DD-RSH-CAM supercell at one k-point, with the atoms relaxed from where r²SCAN left them after a search in PBEsol, and corrected for its size, with r²SCAN's changes of energy in a larger supercell of 128 atoms", "program": "Our DFT code, after the semilocal runs in VASP 6.6.1, with our own scripts for the search, the relaxations and the size correction", "known_error": "As it's run here, 20 levels of single donors were 0.15 eV from measured ones on average, or 50% of their mean depth, and mostly too deep. The tests of the method as it's run here weren't blind: the calculation, and our rules for which values count, were refined after results on those cases had been seen, though nothing was fitted to them. With an earlier build of VASP, no larger supercell and the atoms held, a blind test missed our pass mark on 17 donors, whose depths were 0.19 eV from measured ones on average (79% of the mean depth)."}, "values": {"host_band_gap_eV": 2.23, "stable_charges": [1, 0], "further_charges_may_be_stable": true, "transition_levels": [{"charges": "+1/0", "rests_on": "a hydrogen-like model with r²SCAN's band mass", "above_valence_band_eV": 2.19, "below_conduction_band_eV": 0.04, "kind": "shallow donor"}]}}}, "agreement": "The functionals r²SCAN, HSE06 and DD-RSH-CAM agree that this defect can turn positive (a donor level), and that it is stable at a charge of +1 and 0. A level counts here however deep it is, and needn't dope the crystal. Further charges may be stable in each. The one level that can be compared is (+1/0): HSE06 and DD-RSH-CAM make it shallow by the same hydrogen-like model, and differ by under 1% of the gap. Levels that aren't settled in r²SCAN are left out of this comparison, and may differ more. These results aren't independent: the hybrids start from r²SCAN's structures and spins, or from each other's, and try no other charge, and r²SCAN takes HSE06's band edges.", "formation_energy_from_the_elements_in_mid_gap": {"about": "The guest comes from its element at 0 K, and any atom that it replaces returns to its own, so no compound limits their chemical potentials. The Fermi level is in the middle of HSE06's gap, and each method has its own lowest charge there. The elements have r²SCAN's structures and magnetic orders in each method, but for weak moments and moves worth under 0.05 eV, and any change that r²SCAN found in a larger supercell is added in each. Unless it's noted otherwise, the r²SCAN and rev-vdW-DF2 values are VASP's, shifted by our DFT code's difference from it on single points in r²SCAN. The HSE06 value comes from the same code and supercells as its levels, with no dispersion forces. The rev-vdW-DF2 value comes from single points in VASP on r²SCAN's structures and spins, at each charge within 0.5 eV of the lowest in r²SCAN. HSE06's and rev-vdW-DF2's formation energies haven't been checked against measurements.", "r²SCAN": {"program": "VASP, shifted towards our DFT code", "charge": 1, "energy_eV": 1.32}, "HSE06": {"program": "our DFT code", "charge": 1, "energy_eV": 1.3, "by_charge_with_fermi_level_at_valence_band_top_eV": {"+1": 0.26}}, "rev-vdW-DF2": {"program": "VASP, shifted towards our DFT code", "charge": 1, "energy_eV": 1.19}, "agreement": {"on_the_sign": "they agree", "spread_eV": 0.13, "spread_as_percent_of_the_mean_size": 10}}, "explaining_quantities": {"about": "These are for the first supercell, and the charges that came out stable, except those whose energy is only an estimate. Each functional relaxes from the last one's structure, and stops once it's predicted to gain under 8 meV more (16 in r²SCAN, after its first step), so distances may be a few hundredths of an Å off its own minimum, or still the last one's. One k-point can split bonds that should be equal, by as much as 6% for a soft centre in a narrow gap, and so a splitting of that size doesn't show a real distortion. A guest's move off its site may be false too. Orbitals are Kohn–Sham ones at the supercell's one k-point, which misses the band edges, and count from that functional's own valence-band top with no correction for the cell's charge, so they aren't transition levels. The nearest atoms needn't all be bonded.", "host_band_edges_on_r²SCAN's_structure_with_the_mean_potentials_aligned": {"r²SCAN": {"valence_band_top_eV": 0.0, "conduction_band_bottom_eV": 1.81}, "HSE06": {"valence_band_top_eV": -0.24, "conduction_band_bottom_eV": 1.85}}, "host_static_permittivity_in_r²SCAN_principal_values": [10.2, 10.2, 10.2], "r²SCAN": {"moments_and_shares": "within VASP's atomic spheres", "nearest_atoms_of_the_replaced_atom_Å": {"As": [2.46, 2.46, 2.46, 2.46]}, "by_charge": {"+1": {"no_atom_moved_in_this_functional": true, "nearest_atoms_Å": {"As": [2.4, 2.41, 2.41, 2.41]}, "guest_off_its_site_Å": 0.02, "largest_move_of_a_host_atom_Å": 0.06, "the_cell's_moment_μB": 0, "highest_filled_orbital": {"eV": -0.13, "percent_on_the_guest": 0}, "lowest_empty_orbital": {"eV": 2.07, "percent_on_the_guest": 28}}, "0": {"is_settled": false, "nearest_atoms_Å": {"As": [2.44, 2.45, 2.46, 2.47]}, "guest_off_its_site_Å": 0.11, "largest_move_of_a_host_atom_Å": 0.1, "percent_of_the_trapped_carrier_on_the_guest": 31}}}, "HSE06": {"moments_and_shares": "Hirshfeld's and Voronoi's, in our DFT code", "nearest_atoms_of_the_replaced_atom_Å": {"As": [2.46, 2.46, 2.46, 2.46]}, "by_charge": {"+1": {"no_atom_moved_in_this_functional": true, "nearest_atoms_Å": {"As": [2.4, 2.41, 2.41, 2.41]}, "guest_off_its_site_Å": 0.02, "largest_move_of_a_host_atom_Å": 0.06, "the_cell's_moment_μB": 0, "highest_filled_orbital": {"eV": -0.18, "percent_on_the_guest": 1}, "lowest_empty_orbital": {"eV": 2.44, "percent_on_the_guest": 13}}}}, "DD-RSH-CAM": {"moments_and_shares": "Hirshfeld's and Voronoi's, in our DFT code", "nearest_atoms_of_the_replaced_atom_Å": {"As": [2.46, 2.46, 2.46, 2.46]}, "by_charge": {"+1": {"no_atom_moved_in_this_functional": true, "nearest_atoms_Å": {"As": [2.4, 2.41, 2.41, 2.41]}, "guest_off_its_site_Å": 0.02, "largest_move_of_a_host_atom_Å": 0.06, "the_cell's_moment_μB": 0, "highest_filled_orbital": {"eV": -0.18, "percent_on_the_guest": 1}, "lowest_empty_orbital": {"eV": 2.59, "percent_on_the_guest": 12}}}}}, "structure": {"host": {"relaxed_in": "r²SCAN", "relaxed_by": "our DFT code", "cell": {"a": 5.679}, "sites": [["Al", "4a", 0, 0, 0], ["As", "4c", 0.25, 0.25, 0.25]], "starting_structure": "a measured one from the Crystallography Open Database"}, "defect_in_r²SCAN": {"supercell_vectors_Å": [[-8.518, 0.0, 8.518], [0.0, 8.518, 8.518], [-8.518, 8.518, 0.0]], "the_16_nearest_atoms_from_the_guest_by_charge_Å": {"+1": [["As", -1.39, 1.38, -1.39], ["As", 1.4, 1.38, 1.4], ["As", 1.39, -1.4, -1.38], ["As", -1.38, -1.4, 1.39], ["Al", -2.84, 2.84, 0.03], ["Al", 0.03, 2.84, -2.84], ["Al", -2.83, 0.02, 2.85], ["Al", 2.85, 0.02, -2.83], ["Al", 2.85, 2.84, -0.02], ["Al", -0.02, 2.84, 2.85], ["Al", -2.85, -0.05, -2.85], ["Al", -2.84, -2.86, -0.03], ["Al", -0.03, -2.86, -2.84], ["Al", 2.85, -0.04, 2.85], ["Al", 2.85, -2.86, 0.04], ["Al", 0.04, -2.86, 2.85]], "0, not settled": [["As", 1.36, 1.5, 1.36], ["As", -1.39, 1.46, -1.39], ["As", 1.45, -1.3, -1.52], ["As", -1.52, -1.3, 1.44], ["Al", -0.05, -2.74, 2.82], ["Al", 2.82, -2.74, -0.05], ["Al", 2.8, 0.07, 2.8], ["Al", -0.01, -2.74, -2.88], ["Al", -2.89, -2.74, -0.01], ["Al", -2.85, 0.06, -2.85], ["Al", -0.05, 2.92, 2.81], ["Al", 2.81, 2.92, -0.05], ["Al", -2.91, 0.1, 2.85], ["Al", -2.86, 2.91, 0.0], ["Al", 2.85, 0.1, -2.91], ["Al", 0.0, 2.91, -2.86]]}}}, "notes": {"on all the methods": ["Charges from +1 to −3 were calculated, in a supercell of 54 atoms whose images lie 12.0 Å apart. There, at one mean-value k-point, away from Γ, VASP relaxed 41 defect structures with PBEsol, and then, with r²SCAN, the best at each charge that the defect held. A relaxation stops, often at its first step in the second functional, once it is predicted to gain under 4 meV more in the first or 8 meV in the second (16 after its first step), and that gain is counted. One that runs out of steps may have up to 50 meV left. The size correction (after Kumagai and Oba) uses a static permittivity of 10.3. Of the structures in PBEsol, 20 began from random distortions, at charges of +1, 0 and −1. Where PBEsol left other forms near the best there, the lowest few were relaxed in r²SCAN too. Last, three in PBEsol began from the best structure of a nearby charge. That stage found no clearly lower state that is counted.", "Only the nearest neighbours are listed, so longer bonds may be left out.", "Every value leaves out spin–orbit coupling, which in r²SCAN narrows the host's gap by 0.09 eV (5%).", "The host was relaxed with its symmetry kept. On a coarser k-mesh that both codes took, VASP's gap with the supercell's PAW files differs from our DFT code's in HSE06 by +0.011 eV (+0.5%), and in DD-RSH-CAM by +0.055 eV (+2.5%). The conduction-band bottom is set by our DFT code's gap, so depths below it from VASP's cells would change by as much against VASP's own.", "DD-RSH-CAM's share of exact exchange comes from the electronic permittivity in r²SCAN, and wasn't made self-consistent. Fitted to the screening in the random-phase approximation on r²SCAN's bands, its inverse range is 1.19 Å⁻¹.", "The search can still miss a lower structure. In 91 settled defects of a random sample, twelve further random starting structures at each charge that they held lowered the least energy at some Fermi level by over 0.1 eV in 11, in r²SCAN's first supercell. The median of those falls was 0.4 eV (17% of the gap), and the largest 1.9 eV. Counting unstable charges too, 27 of 424 states fell by over 0.1 eV. This record's values include no such further random structures.", "To scale any error here, 0.1 eV is 4.8% of this crystal's gap in HSE06. The tests and other runs of ours that the methods' notes cite mostly used earlier builds of the programs."], "on r²SCAN": ["Aligned by the mean electrostatic potential, HSE06's valence-band top lies 0.24 eV below r²SCAN's, and its conduction-band bottom 0.05 eV above r²SCAN's, whose gap is 1.81 eV with the supercell's settings. Unless it is said below, a deep level stays put while those edges move, so its depth changes by that edge's shift.", "With r²SCAN, VASP also relaxed the states that are stable or nearly so in a larger supercell, of 128 atoms whose images lie 16.1 Å apart, and corrected them likewise. That changed their energies by −0.02 eV at +1, +0.05 eV at 0 and +0.09 eV at 0 with the electron trapped. The results include those changes, while the structures are the first cell's. Any other charge takes the change of the nearest one that was repeated without a trapped carrier. Counting from the valence-band top, the first cell alone gave (+1/0) at 1.83 eV. Not all of that is settled. A still larger cell might move (+1/0) by up to as much again, either way.", "It isn't known whether the defect can turn negative.", "At a charge of +1, it has 4 As at 2.41 Å, where Al had 4 As at 2.46 Å. At a charge of 0 the defect has the localised electron. 31% of its orbital is on one Si, with 40% in all on three As nearby. The Si's 4 bonds to As, of 2.41 Å, lengthen by between 0.03 and 0.06 Å.", "At a charge of −1 it or the atoms near it can rearrange, but the best such structure that was found misses being stable by 0.31 eV where it comes nearest: it has 3 As at 2.42 Å, where Al had 4 As at 2.46 Å (of which 1 As is now 3.60 Å away), and lies 1.4 Å off the site.", "These further numbers aren't settled. The distortion that traps the electron costs 0.27 eV, so that its light would peak at 1.67 eV.", "At a charge of 0 the electron is loosely trapped. In our tests such ones came out up to 1.1 eV deeper than in HSE06, so that charge's energy and levels aren't settled.", "These numbers aren't settled, and are only for information. With the Fermi level at the valence-band top, the formation energy came out at 1.21 eV at a charge of 0. A localised carrier's energy is from an orbital of the distorted cell without it, and moves with its band edge from r²SCAN to HSE06. Counted from the valence-band top, the runs put the level (+1/0) at 1.94 eV.", "With the Fermi level less than 0.73 eV above the valence-band top its energy is below zero, so it would form until it had pushed the Fermi level back.", "The chemical potentials rest on energies at 0 K in r²SCAN, by our DFT code, of the elements, the host and any competing phases, each relaxed within its symmetry and searched for lower magnetic states in small cells. Those phases were picked from lists of known and predicted crystals by earlier calculations and learned potentials' estimates, so one may have been missed. Unmeasured cells that seem to be only the host with a little of the guest weren't counted.", "The formation energy depends only on the difference between the two chemical potentials, and other pairs may give the same.", "The potentials depend on a compound of which our lists have no measured structure. If it isn't really so stable, the defect would usually cost less."], "on HSE06": ["Our DFT code then relaxed the perfect cell and six of the defect's structures in HSE06, on the same lattice. The perfect cell's atoms hardly moved. The valence-band top is the perfect cell's highest level, moved by HSE06's step from its k-point to the true top, and the gap of 2.1 eV is HSE06's by our DFT code.", "At each structure's end our DFT code searched for a lower electronic state, with the net spin free. The atoms were held in that search, so it can miss a state that is lower only once they have moved. For the states that count it found none more than 0.03 eV lower.", "With r²SCAN, VASP also relaxed the states that are stable or nearly so in a larger supercell, of 128 atoms whose images lie 16.1 Å apart, and corrected them likewise. That changed their energies by −0.02 eV at +1 and +0.09 eV at 0. HSE06 wasn't run in that cell, and its energies at those charges are given the same changes. A still larger cell might move a level by up to as much again, either way. Any other charge takes the change of the nearest one that was repeated without a trapped carrier. Where its own electron is spread and not trapped, that state takes the change of the one without it.", "As the Fermi level rises through the gap, the defect's charge goes from +1 to 0. (+1/0) is shallow: no deeper state of its electron was found, and a hydrogen-like model with a calculated band mass of 0.33 free-electron masses binds it by roughly 0.042 eV. No negative state was found to be stable in the gap (but no starting structure put a second electron into the first one's distortion).", "Counting from the valence-band top, the study from r²SCAN's energies, in the same gap, has (+1/0) at 1.94 eV. That study's energy at a charge of 0 isn't plain r²SCAN's, whose self-interaction tends to spread a carrier. The trapped electron's energy is taken from its orbital, as calculated in the same structure without that carrier. Not all of that study's levels are settled.", "At a charge of +1, it has 4 As at 2.41 Å, where Al had 4 As at 2.46 Å.", "At a charge of −1 it can rearrange, but the best such structure that was found misses being stable by 0.18 eV where it comes nearest: it has 3 As at 2.41 Å, where Al had 4 As at 2.46 Å (of which 1 As is now 3.56 Å away), and lies 1.4 Å off the site.", "The defect's own relaxation in HSE06 gained 0.00 eV at +1, 0.00 eV at 0 and 0.01 eV at −1.", "These further numbers aren't settled. States at a charge of −2 and −3 aren't counted, since a carrier is held only weakly or loosely, and a distortion that wasn't calculated might trap it. If they are counted, then by HSE06's own states, at +1, 0, −1, −2 and −3, the uncounted state at a charge of −3 misses being stable by 2.09 eV, and the uncounted state at a charge of −2 misses being stable by 0.96 eV. The energy of so spread an electron depends on the cell. At its one k-point, the perfect crystal's lowest empty level lies 0.57 eV above the conduction-band bottom, and the electron gains up to 0.11 eV by exchange with itself.", "A shallow level's depth isn't the hybrid's own, since the model takes the mass and permittivity that the study in r²SCAN used."], "on DD-RSH-CAM": ["Our DFT code then relaxed the perfect cell and six of the defect's structures in DD-RSH-CAM, on the same lattice. The perfect cell's atoms hardly moved. The valence-band top is the perfect cell's highest level, moved by DD-RSH-CAM's step from its k-point to the true top, and the gap of 2.2 eV is DD-RSH-CAM's by our DFT code. DD-RSH-CAM's share of exact exchange falls from 100% at short range to 12% at long range, which is the inverse of the crystal's electronic permittivity, and is half way between at 0.4 Å.", "At each structure's end our DFT code searched for a lower electronic state, with the net spin free. The atoms were held in that search, so it can miss a state that is lower only once they have moved. For the states that count it found none more than 0.03 eV lower.", "With r²SCAN, VASP also relaxed the states that are stable or nearly so in a larger supercell, of 128 atoms whose images lie 16.1 Å apart, and corrected them likewise. That changed their energies by −0.02 eV at +1 and +0.09 eV at 0. DD-RSH-CAM wasn't run in that cell, and its energies at those charges are given the same changes. A still larger cell might move a level by up to as much again, either way. Any other charge takes the change of the nearest one that was repeated without a trapped carrier. Where its own electron is spread and not trapped, that state takes the change of the one without it.", "As the Fermi level rises through the gap, the defect's charge goes from +1 to 0. (+1/0) is shallow: no deeper state of its electron was found, and a hydrogen-like model with a calculated band mass of 0.33 free-electron masses binds it by roughly 0.042 eV. No negative state was found to be stable in the gap (but no starting structure put a second electron into the first one's distortion).", "Counting from the valence-band top, the study from r²SCAN's energies, in HSE06's gap of 2.1 eV, has (+1/0) at 1.94 eV. That puts (+1/0) 0.15 eV below HSE06's conduction-band bottom. That study's energy at a charge of 0 isn't plain r²SCAN's, whose self-interaction tends to spread a carrier. The trapped electron's energy is taken from its orbital, as calculated in the same structure without that carrier. Not all of that study's levels are settled.", "At a charge of +1, it has 4 As at 2.41 Å, where Al had 4 As at 2.46 Å.", "At a charge of −1 it can rearrange, but the best such structure that was found misses being stable by 0.05 eV where it comes nearest: it has 3 As at 2.41 Å, where Al had 4 As at 2.46 Å (of which 1 As is now 3.55 Å away), and lies 1.4 Å off the site.", "The defect's own relaxation in DD-RSH-CAM gained 0.00 eV at +1, 0.00 eV at 0 and 0.01 eV at −1.", "These further numbers aren't settled. States at a charge of −2 and −3 aren't counted, since a carrier is held only weakly or loosely, and a distortion that wasn't calculated might trap it. If they are counted, then by DD-RSH-CAM's own states, at +1, 0, −1, −2 and −3, the uncounted state at a charge of −3 misses being stable by 1.77 eV, and the uncounted state at a charge of −2 misses being stable by 0.74 eV. The energy of so spread an electron depends on the cell. At its one k-point, the perfect crystal's lowest empty level lies 0.56 eV above the conduction-band bottom, and the electron gains up to 0.21 eV by exchange with itself.", "A shallow level's depth isn't the hybrid's own, since the model takes the mass and permittivity that the study in r²SCAN used."]}, "run_times": ["HSE06 single point, with a search for lower states, in our DFT code (54 atoms): 133 s on 8 vCPUs (AMD EPYC).", "HSE06 relaxation, with a search for lower states, in our DFT code (54 atoms): 56 s on 8 vCPUs (AMD EPYC).", "HSE06 band edges of the host in our DFT code (2 atoms): 4 s on 16 vCPUs (AMD EPYC).", "HSE06 relaxation, with a search for lower states, in our DFT code, 4 runs (54 atoms): 14 to 25 s each on one H200.", "HSE06 relaxation, with a search for lower states, in our DFT code, 2 runs (54 atoms): 14 to 21 s each on one H100.", "DD-RSH-CAM single point, with a search for lower states, in our DFT code (54 atoms): 137 s on 8 vCPUs (AMD EPYC).", "DD-RSH-CAM relaxation, with a search for lower states, in our DFT code (54 atoms): 70 s on 8 vCPUs (AMD EPYC).", "DD-RSH-CAM band edges of the host in our DFT code (2 atoms): 8 s on 16 vCPUs (AMD EPYC).", "DD-RSH-CAM relaxation, with a search for lower states, in our DFT code, 3 runs (54 atoms): 20 to 26 s each on one H200.", "DD-RSH-CAM relaxation, with a search for lower states, in our DFT code, 3 runs (54 atoms): 24 to 33 s each on one H100.", "HSE06 single point of a reference in our DFT code, 2 runs (1 to 2 atoms): 7 to 11 s each on 8 vCPUs (AMD EPYC).", "r²SCAN single point, with a search for lower states, in our DFT code, 3 runs (54 atoms): 26 to 31 s each on 8 vCPUs (AMD EPYC).", "r²SCAN single point of a reference in our DFT code, 2 runs (1 to 2 atoms): 2 s each on 8 vCPUs (AMD EPYC)."]}